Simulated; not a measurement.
{"title": "GeCl₂ leaving (*Si)₂GeCl₂, on Si(100)-(2×1), with one Cl on each dimer atom (after 1 Cl₂)", "sort": "desorption of a product", "process": "chemical etching, by neutral molecules or atoms in a vacuum, with no ions, light or solvent", "equation": "(*Si)₂GeCl₂ → the surface without it + GeCl₂(g)", "notation": "A star marks an atom that is bound to the rest of the solid, a dot a dangling bond, and (g) one molecule or atom in the gas.", "surface": "Si(100)-(2×1), with one Cl on each dimer atom. Ge took the place of the reacting Si atom. The surface had already been through (*Si)₂(*SiCl)GeCl + Cl₂(g) → (*Si)₂GeCl₂ + *SiCl₂. Each earlier step gave the lowest such product that a search found, whatever its barrier.", "series": [{"series": "A surface atom desorbs with its end groups (the surface: Si(100)-(2×1), with one Cl on each dimer atom; the site: 1; the atom's end groups: Cl₂; the atom's bonds to the solid: 2; the earlier steps: 1 × Cl₂; what leaves with it: Cl₂)", "what_changes": "the reacting element", "here": "Ge"}, {"series": "A surface atom desorbs with its end groups (the surface: Si(100)-(2×1), with one X on each dimer atom; the site: 1; the atom's end groups: X₂; the atom's bonds to the solid: 2; the earlier steps: 1 × X₂; the reacting element: Ge; what leaves with it: X₂)", "what_changes": "the halogen X", "here": "Cl"}], "method": {"slab": "The slab was cut from the bulk crystal, with 7 atomic layers and an H-capped back. The lowest 2 layers and their H are held. For this record DFT relaxed all but the 32 held atoms of the slab's 82 (GeSi₅₅H₁₆Cl₁₀), in a periodic cell of 10.87 by 10.87 Å at 90° (1.18 nm²) that is 27.5 Å high.", "dft": "Plane-wave PAW DFT, with a cutoff of 510 eV (around which the plane waves fade out), a 2×2 mesh of k-points shifted from Γ by 0.5 and 0.5 of a step, Gaussian smearing of 0.01 eV and a dipole correction. Each gas is one molecule in a box, at the same cutoff. Structures were converged on r²SCAN+rVV10's own forces, to 0.03 eV/Å unless a doubt says otherwise, by our optimiser, in which a learned potential only chooses the next point. Each energy is then a single point with a search for lower electronic states, magnetic ones included. The values in HSE06-D3(BJ), rev-vdW-DF2 and RPBE are such single points on r²SCAN+rVV10's structures, and not those methods' own minima or saddles. RPBE has no dispersion term, so can put a state that dispersion binds, as it does a large adsorbed molecule, far too high.", "search": "Paths were searched with the potential PET-MAD (PET-MAD-S 1.6, learned from r²SCAN without spin), with D3(BJ) added. From 2 choices of reacting atoms it relaxed 98 poses with the bonds half made, tried to climb from 13 of them to saddles, and drove the bonds from 10 other starts, and found 10 paths, repeats included. The choices were of these sorts: directly; with its two neighbours drawn together. 4 of the lowest paths were then tried in DFT. The record gives the lowest, preferring those without side reactions. Each saddle has a negative curvature in DFT, and was followed down on both sides. A lower path, or another reaction altogether, may exist. Beside those counts, a second search from 27 new starts, with another learned potential, offered DFT two further paths. The lowest product was also sought by a second search, from new starts. DFT also relaxed another form of the surface before the step, which another step's search on this surface had reached.", "zero_point_terms": "They are harmonic, from the vibrations of 12 atoms at and around the reacting bonds, with all the others held."}, "known_errors": ["Against seven measured activation energies of eliminations from silanes, halodisilanes and germanes in the gas, r²SCAN+rVV10 with zero-point terms was off by 0.18 eV on average (8%), and missed our mark on the changes between like reactions (0.28 eV off, or about 100% of their mean size). On those molecules ωB97M-V (7%) and CCSD(T) (5%) met our marks. Taking SiF₂, SiCl₂, GeCl₂ or GeBr₂ out of a whole dimer on a perfect (100) terrace needed about twice the energy that their measured desorption temperatures imply (2.1 eV or 93% more, for an assumed prefactor of 10¹⁴ per second), which missed our mark, so a real face probably loses them by another route.", "In a random 44 steps with a whole barrier, a harder search from another seed moved that by a mean 0.04 eV (3%), and lowered no highest saddle by over 0.05 eV, but in two it found only a barrier 0.3 or 0.5 eV (5 or 48%) higher. Of eight with a partial or stray path, it lowered one by 1.05 eV (75% of those barriers' mean). Of 11 with no barrier, it gave a saddle in one. ", "Energies are electronic ones, extrapolated to no smearing, with no zero-point, thermal or entropy terms and no spin–orbit coupling. They hold for this slab and coverage, and the slab's size wasn't varied for this case.", "A surface that earlier steps prepared may not be in its lowest form. "], "doubts": ["Some of these results are doubtful; see the notes after them."], "reacting_bonds": {"mechanism_searched": "The reacting Ge atom and its Cl₂ are drawn away from every atom that holds them.", "site_and_mechanism": "with its two neighbours drawn together", "bonds_to_break": ["Ge49–Si41", "Ge49–Si48"], "pairs_that_the_search_drew_together": ["Si41–Si48"]}, "outcome": "One saddle was found on the path.", "values": [{"quantity": "barrier", "definition": "The energy of the saddle less that of the surface before the step.", "eV": {"r²SCAN+rVV10": 1.1, "HSE06-D3(BJ)": 1.1, "rev-vdW-DF2": 0.94, "RPBE": 0.71}, "agreement": "The slab's 3 methods with dispersion span 0.16 eV, or 15% of r²SCAN+rVV10's value.", "zero_point_term_to_add_eV": {"r²SCAN+rVV10": -0.03}}, {"quantity": "reverse barrier", "definition": "The energy of the saddle less that of the path's end.", "eV": {"r²SCAN+rVV10": 0.7, "HSE06-D3(BJ)": 0.66, "rev-vdW-DF2": 0.87, "RPBE": 1.14}, "agreement": "The slab's 3 methods with dispersion span 0.21 eV, or 30% of r²SCAN+rVV10's value.", "zero_point_term_to_add_eV": {"r²SCAN+rVV10": 0.03}}, {"quantity": "reaction energy"}, {"quantity": "reaction energy before anything leaves"}, {"quantity": "desorption energy of what leaves", "definition": "The energy of the products apart less that of the path's end. It includes the surface's relaxation afterwards, and no barrier to it was searched for.", "eV": {"r²SCAN+rVV10": 0.39, "HSE06-D3(BJ)": 0.54, "rev-vdW-DF2": 0.29, "RPBE": -0.78}, "agreement": "The slab's 3 methods with dispersion agree on the sign, and span 0.25 eV, or 64% of r²SCAN+rVV10's value. RPBE, without dispersion, has the opposite sign to r²SCAN+rVV10.", "zero_point_term_to_add_eV": {"r²SCAN+rVV10": -0.02}}, {"quantity": "reaction energy, from a lower form of the surface"}], "rate_constants": {"about": "log₁₀ of rates in s⁻¹ over one saddle at one site, by harmonic transition-state theory. Each takes its method's energies, and r²SCAN+rVV10's quantum vibrations of the atoms that the zero-point terms cover, with those under 50 cm⁻¹ raised to that. The spread is that of the methods with dispersion. It isn't the whole error, since tunnelling, other paths, anharmonic motion and the other atoms' entropy are left out. None is given where a barrier is too low for the theory, or from a molecule that the method binds by under 3kT. They haven't been checked against measurements, and aren't rates of growth or etching.", "tables": [{"of": "From the surface before the step over the saddle.", "rates": [{"celsius": 25, "log10_per_second": {"r²SCAN+rVV10": -5.3, "HSE06-D3(BJ)": -5.2, "rev-vdW-DF2": -2.5, "RPBE": 1.3}, "spread_in_decades": 2.8}, {"celsius": 250, "log10_per_second": {"r²SCAN+rVV10": 2.6, "HSE06-D3(BJ)": 2.7, "rev-vdW-DF2": 4.2, "RPBE": 6.4}, "spread_in_decades": 1.6}, {"celsius": 600, "log10_per_second": {"r²SCAN+rVV10": 6.8, "HSE06-D3(BJ)": 6.9, "rev-vdW-DF2": 7.8, "RPBE": 9.1}, "spread_in_decades": 1.0}]}, {"of": "Backwards from the path's end over the saddle.", "rates": [{"celsius": 25, "log10_per_second": {"r²SCAN+rVV10": -0.8, "HSE06-D3(BJ)": -0.1, "rev-vdW-DF2": -3.7, "RPBE": null}, "spread_in_decades": 3.6}, {"celsius": 250, "log10_per_second": {"r²SCAN+rVV10": 4.3, "HSE06-D3(BJ)": 4.7, "rev-vdW-DF2": 2.7, "RPBE": null}, "spread_in_decades": 2.0}, {"celsius": 600, "log10_per_second": {"r²SCAN+rVV10": 7.0, "HSE06-D3(BJ)": 7.3, "rev-vdW-DF2": 6.0, "RPBE": null}, "spread_in_decades": 1.3}]}]}, "notes": ["A separate search over sites and conformers found no product of this equation alone that lies more than 0.05 eV below this path's."], "states": {"about": "All of these are r²SCAN+rVV10's, unless a key names another method. An atom's number is its place in the cell, and a bonded neighbour is any atom within about 1.3 times the sum of the covalent radii, which at a saddle can be a mere contact. Energies count from the surface before the step, with any arriving gas far away. An imaginary wavenumber is from DFT's curvature along a direction that the optimiser's model gave, so its size is a lower limit. Bader's charges are left out where their basins were doubtful, and on a slab with covalent bonds between like atoms, where their signs can mislead. Löwdin's are on another scale, and are too positive by the electrons that their orbitals miss, as their mean shows. A slab's gap and edges are those of the whole thin slab at its k-points, surface states and underside included, so they aren't the material's own. Those points omit Γ, so they can overstate even the slab's gap, and serve only to compare states. Where a molecule has no bound empty level, its LUMO is a state of its box. The dipole is the whole cell's, and is positive where its positive end is on top.", "in_order": [{"state": "the surface before the step", "is": "a minimum", "energy_eV": 0.0, "lengths_Å": {"Ge49–Si41": 2.38, "Ge49–Si48": 2.45, "Si41–Si48": 4.02}, "bonded_neighbours_Å": {"Si41": "Si34 2.32, Si50 2.36, Si37 2.37, Ge49 2.38", "Si48": "Si36 2.34, Si56 2.36, Si33 2.42, Ge49 2.45", "Ge49": "Cl73 2.14, Cl81 2.26, Si41 2.38, Si48 2.45"}, "loewdin_charges_e": {"Si41": 0.02, "Si48": 0.03, "Ge49": 0.5, "mean of all atoms": 0.04}, "gap_eV": {"r²SCAN+rVV10": 1.55, "HSE06-D3(BJ)": 2.01}, "band_edges_from_the_vacuum_eV": {"r²SCAN+rVV10": {"highest_filled": -6.25, "lowest_empty": -4.7}, "HSE06-D3(BJ)": {"highest_filled": -6.58, "lowest_empty": -4.57}}, "dipole_e_Å": -0.7}, {"state": "the path's start", "is": "a minimum", "energy_eV": 0.0, "lengths_Å": {"Ge49–Si41": 2.38, "Ge49–Si48": 2.45, "Si41–Si48": 4.02}}, {"state": "the saddle", "is": "a saddle", "energy_eV": 1.1, "lengths_Å": {"Ge49–Si41": 2.55, "Ge49–Si48": 3.49, "Si41–Si48": 3.63}, "imaginary_wavenumber_per_cm": 50, "bonded_neighbours_Å": {"Si41": "Si37 2.36, Si50 2.37, Si34 2.40, Ge49 2.55", "Si48": "Si33 2.35, Si36 2.36, Si56 2.37", "Ge49": "Cl73 2.13, Cl81 2.19, Cl82 2.40, Si41 2.55"}, "loewdin_charges_e": {"Si41": 0.09, "Si48": -0.23, "Ge49": 0.65, "mean of all atoms": 0.04}, "gap_eV": {"r²SCAN+rVV10": 0.95, "HSE06-D3(BJ)": 1.33}, "dipole_e_Å": -0.57, "other_bonds_since_the_reactants": "Ge49–Cl82 formed"}, {"state": "the path's end", "is": "a minimum", "energy_eV": 0.4, "lengths_Å": {"Ge49–Si41": 4.53, "Ge49–Si48": 3.64, "Si41–Si48": 3.05}, "bonded_neighbours_Å": {"Si41": "Si37 2.37, Si34 2.38, Si50 2.48", "Si48": "Si36 2.37, Si33 2.37, Si56 2.48", "Ge49": "Cl73 2.20, Cl81 2.22, Cl78 2.67"}, "loewdin_charges_e": {"Si41": 0.04, "Si48": 0.02, "Ge49": 0.47, "mean of all atoms": 0.04}, "gap_eV": {"r²SCAN+rVV10": 1.0, "HSE06-D3(BJ)": 1.39}, "dipole_e_Å": -0.94, "other_bonds_since_the_reactants": "Ge49–Cl78 formed"}, {"state": "the surface after the step", "is": "a minimum", "lengths_Å": {"Si41–Si48": 3.04}, "bonded_neighbours_Å": {"Si41": "Si37 2.35, Si34 2.37, Si50 2.47", "Si48": "Si36 2.35, Si33 2.37, Si56 2.47"}, "loewdin_charges_e": {"Si41": 0.03, "Si48": 0.03, "mean of all atoms": 0.04}, "gap_eV": {"r²SCAN+rVV10": 0.99, "HSE06-D3(BJ)": 1.39}, "band_edges_from_the_vacuum_eV": {"r²SCAN+rVV10": {"highest_filled": -6.25, "lowest_empty": -5.27}, "HSE06-D3(BJ)": {"highest_filled": -6.58, "lowest_empty": -5.18}}, "dipole_e_Å": -0.63}, {"state": "the leaving gas", "is": "a molecule of GeCl₂", "bonded_neighbours_Å": {"Ge49": "Cl81 2.18, Cl73 2.18"}, "loewdin_charges_e": {"Ge49": 0.61, "mean of all atoms": 0.05}, "homo_lumo_gap_eV": {"r²SCAN+rVV10": 3.62, "HSE06-D3(BJ)": 4.37}}]}, "structures": {"about": "Positions in Å of the reacting groups and the atoms that hold them, with the vacuum along +z. The minima and saddles are r²SCAN+rVV10's. The slab is periodic in its plane, so two bonded atoms may be printed a cell apart.", "the path's start": "Si33 0.04 5.39 12.53; Si34 2.68 8.23 12.35; Si36 2.79 2.68 12.29; Si37 5.36 5.47 12.31; Si41 4.14 7.00 13.67; Si48 1.52 3.94 13.78; Ge49 2.93 5.49 15.06; Si50 5.98 7.79 14.94; Si56 0.57 2.15 14.98; Cl73 1.45 5.93 16.54; Cl78 -0.14 8.44 16.93; Cl81 4.69 5.45 16.48; Cl82 3.60 2.71 16.47", "the saddle": "Si33 0.01 5.37 12.45; Si34 2.70 8.13 12.50; Si36 2.69 2.80 12.31; Si37 5.38 5.41 12.32; Si41 4.20 6.79 13.82; Si48 1.59 4.26 13.80; Ge49 3.69 5.80 16.12; Si50 6.04 7.82 14.90; Si56 0.59 2.39 14.85; Cl73 1.92 5.86 17.30; Cl78 0.02 8.30 16.82; Cl81 5.29 5.70 17.61; Cl82 3.71 3.40 16.15", "the path's end": "Si33 0.03 5.44 12.47; Si34 2.71 8.12 12.46; Si36 2.75 2.80 12.27; Si37 5.35 5.41 12.28; Si41 3.84 6.48 13.75; Si48 1.68 4.32 13.75; Ge49 0.75 5.72 16.98; Si50 5.76 7.51 14.93; Si56 0.68 2.37 14.91; Cl73 -0.03 5.51 19.02; Cl78 -0.03 8.27 16.87; Cl81 2.75 6.52 17.50; Cl82 4.15 3.94 16.21"}, "notes_on_the_results": {"doubts": ["The layer is crowded, with a Cl of the reacting atom 2.95 Å from another atom's, and the energies include that strain or its relief."]}, "run_times": ["r²SCAN+rVV10 relaxation, with the learned potential PET-MAD choosing the steps, 9 runs (79 to 82 atoms): 36 to 205 s each on 16 vCPUs (AMD EPYC, Intel Xeon).", "r²SCAN+rVV10 single point, with a search for lower electronic states, 13 runs (79 to 82 atoms): 61 to 343 s each on 16 vCPUs (AMD EPYC, Intel Xeon).", "search for the lowest product with the learned potential PET-MAD and D3(BJ), 2 runs (82 atoms): 172 to 189 s each on 16 vCPUs (AMD EPYC, Intel Xeon).", "r²SCAN+rVV10 relaxation of a molecule in the DFT code, with the learned potential PET-MAD choosing the steps, 2 runs (2 to 3 atoms): 10 to 33 s each on 8 vCPUs (AMD EPYC, Intel Xeon).", "r²SCAN+rVV10 single point of a molecule in the DFT code, with a search for lower electronic states, 2 runs (2 to 3 atoms): 13 to 36 s each on 8 vCPUs (AMD EPYC, Intel Xeon).", "relaxations with the learned potential PET-MAD and D3(BJ) (82 atoms): 150 s on 8 vCPUs (AMD EPYC).", "search for the step's paths with the learned potential PET-MAD and D3(BJ) (82 atoms): 793 s on 16 vCPUs (AMD EPYC).", "starts for a second search with the learned potential PET-MAD and D3(BJ) (82 atoms): 357 s on 8 vCPUs (AMD EPYC).", "searches for saddles and their ends with a learned potential, and not DFT (82 atoms): 33 s on one shared H100.", "single points on a second search's paths with the learned potential PET-MAD and D3(BJ) (82 atoms): 45 s on 4 vCPUs (AMD EPYC).", "r²SCAN+rVV10 search for saddles and their ends in the DFT code, with the learned potential PET-MAD choosing the steps (82 atoms): 2,176 s on 16 vCPUs (AMD EPYC).", "first guesses at the step's saddles with the learned potential PET-MAD and D3(BJ) (82 atoms): 228 s on 16 vCPUs (AMD EPYC).", "relaxations with a learned potential, and not DFT (79 atoms): 8 s on one shared H100.", "checks of the proposed structures with the learned potential PET-MAD and D3(BJ) (82 atoms): 28 s on 8 vCPUs (AMD EPYC).", "rev-vdW-DF2 single point of a molecule in the DFT code, with a search for lower electronic states (3 atoms): 35 s on 8 vCPUs (AMD EPYC).", "RPBE single point of a molecule in the DFT code, with a search for lower electronic states (3 atoms): 18 s on 8 vCPUs (AMD EPYC).", "HSE06-D3(BJ) single point of a molecule in the DFT code, with a search for lower electronic states (3 atoms): 36 s on 8 vCPUs (AMD EPYC).", "rev-vdW-DF2 single point, with a search for lower electronic states, 2 runs (82 atoms): 41 to 62 s each on 16 vCPUs (AMD EPYC).", "RPBE single point, with a search for lower electronic states, 2 runs (82 atoms): 31 to 60 s each on 16 vCPUs (AMD EPYC).", "HSE06-D3(BJ) single point, with a search for lower electronic states (82 atoms): 14 s on one H200.", "rev-vdW-DF2 single points on 3 structures in the DFT code, with a search for lower electronic states (82 atoms): 452 s on 16 vCPUs (Intel Xeon).", "RPBE single points on 3 structures in the DFT code, with a search for lower electronic states (82 atoms): 188 s on 16 vCPUs (AMD EPYC).", "HSE06-D3(BJ) single points on 3 structures in the DFT code, with a search for lower electronic states (82 atoms): 48 s on one H200.", "r²SCAN+rVV10 force constants by finite differences in the DFT code, 4 runs (79 to 82 atoms): 686 to 1,035 s each on 16 vCPUs (AMD EPYC 9755).", "r²SCAN+rVV10 force constants by finite differences in the DFT code (3 atoms): 70 s on 8 vCPUs (Intel Xeon).", "HSE06-D3(BJ) single point, with a search for lower electronic states (82 atoms): 17 s on one H100.", "ωB97M-V single point, with a search for lower electronic states (82 atoms): 38 s on one H100."]}